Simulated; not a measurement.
{"title": "First ligand exchange, on β-Si₃N₄(0001) with 6.0 NH₂ and 6.0 NH per nm²: SiH₂Cl₂ binds at N–H and loses H as H₂", "sort": "first ligand exchange", "process": "Steps of this sort occur in a precursor's half-cycle of atomic layer deposition. These molecules and this surface are one of many combinations that were calculated for comparison, and need not be a working process.", "equation": "N–H* + SiH₂Cl₂ → N–SiHCl₂* + H₂", "notation": "A star marks what is bound to the surface.", "surface": "β-Si₃N₄(0001) with 6.0 NH₂ and 6.0 NH per nm²", "molecules": ["SiH₂Cl₂, dichlorosilane (DCS)", "H₂, hydrogen"], "series": [{"series": "on several surfaces: SiH₂Cl₂ binds at X–H and loses H as H₂", "what_changes": "the surface", "here": "β-Si₃N₄(0001) with 6.0 NH₂ and 6.0 NH per nm²"}, {"series": "on β-Si₃N₄(0001) with 6.0 NH₂ and 6.0 NH per nm²: a precursor of Si binds at N–H and loses H as H₂", "what_changes": "the rest of the precursor", "here": "SiH₂Cl₂"}, {"series": "on β-Si₃N₄(0001) with 6.0 NH₂ and 6.0 NH per nm²: SiH₂Cl₂ binds at N–H and loses L as HL", "what_changes": "which ligand L reacts", "here": "H"}], "method": {"slab": "The slab was cut from the bulk crystal, with five atomic planes. Its lowest layers are held at the bulk's places, and their cut bonds are capped with H. Its top was annealed with the learned potential PET-MAD-S 1.6, and r²SCAN+rVV10 then chose among several forms. The cell has r²SCAN+rVV10's own lattice constants. The crystal's own narrow channels run straight through the slab, to its held back. For this record DFT relaxed all but the 60 held atoms of the slab's 159 (Si₄₅N₆₉H₄₅), in a periodic cell of 13.16 by 13.16 Å at 120° (1.50 nm²) that is 27.5 Å high. Any DFT that went into making the slab beforehand, as for its lattice constants, was done in our DFT code, another plane-wave PAW code.", "dft": "Plane-wave PAW DFT in VASP 6.6.1, with a cutoff of 500 eV, the Γ point alone, Gaussian smearing of 0.01 eV and a dipole correction. Each gas is one molecule in a box, at the same cutoff. The PAW datasets are VASP's Cl_h, H_GW, N_GW_new and Si, whose projectors are applied in real space on slabs. Structures were converged on r²SCAN+rVV10's own forces, to 0.03 eV/Å unless a doubt says otherwise, by our optimiser, in which a learned potential only chooses the next point. Each energy is then a single point from a fresh start, with its total moment held at a whole number. Where a closed shell on a slab had orbitals that polarise easily, or a narrow gap, a start with opposed moments was tried too, and a triplet if that won, if the gap was narrow or, in r²SCAN+rVV10, if one atom had filled and empty levels close together. A molecule with a small gap was tried at other total moments. Other methods began from r²SCAN+rVV10's moments, and on a slab kept an open shell's total. The lowest state is given, and that search can miss a lower one. The values in HSE06-D3(BJ), rev-vdW-DF2 and RPBE are such single points on r²SCAN+rVV10's structures, and not those methods' own minima or saddles. RPBE has no dispersion term, so can put a state that dispersion binds, as it does a large adsorbed molecule, far too high. Short launches in RPBE start each run, seed its spins, and print the charges of r²SCAN+rVV10's orbitals, which they then hold still. Their energies and forces, of which VASP can warn, aren't used.", "search": "Paths were searched with the potential PET-MAD (PET-MAD-S 1.6, learned from r²SCAN without spin), with D3(BJ) added. From 8 choices of reacting atoms it relaxed 206 poses with the bonds half made, tried to climb from 33 of them to saddles, and drove the bonds from 20 other starts, and found 13 paths, repeats included. The choices were of these sorts: at an NH₂ bonded to one Si, with that group's own hydrogen; at an NH bonded to two Si, with that group's own hydrogen; at an NH₂ bonded to one Si, whose proton is passed on by an NH bonded to two Si; at an NH bonded to two Si, whose proton is passed on by an NH₂ bonded to one Si. A second learned potential made 149 further searches for saddles and relaxed 200 poses of the adsorbed gas. 5 of the lowest paths were then tried in DFT. The record gives one that runs downhill from the gas if there is one, and otherwise the lowest, preferring those without side reactions. Each saddle has a negative curvature in DFT, and was followed down on both sides. A lower path, or another reaction altogether, may exist. Any barrier between the gas and the path's start wasn't searched for in DFT.", "clusters": "A value “on a cluster” is the slab's in HSE06-D3(BJ), plus the named method's less HSE06-D3(BJ)'s on H13Cl2N3Si4, which is cut from each structure around the reacting atoms, with H on its 8 cut bonds. A gas is its own cluster. Those runs are PySCF's, all-electron and scalar-relativistic (X2C), with density fitting and no counterpoise correction. The functionals are in x2c-TZVPPall with added diffuse functions, and the VV10 and rVV10 terms are evaluated on densities that were converged without them. CCSD(T) is on restricted Hartree–Fock orbitals in x2c-TZVPPall, with a frozen core, and without the empty natural orbitals that MP2 and HSE06 hardly fill. MP2 adds those orbitals and the step to x2c-QZVPPall with diffuse functions, without extrapolating. Whatever the cluster leaves out, such as most of a molecule's binding by dispersion, stays the hybrid's. As a test of the cut, the change from r²SCAN+rVV10 to HSE06-D3(BJ) in the barrier differs by 0.03 eV between cluster and slab, or 3% of that value. In six other cases, ωB97M-V's values on a cluster lay a mean 0.07 eV (6%) from its values on the whole slab in our DFT code, mostly binding more, and 0.19 eV (25%) for one adsorption.", "zero_point_terms": "They are harmonic, from the vibrations of 13 atoms at and around the reacting bonds, with all the others held. Each is for r²SCAN+rVV10's own states, and needn't suit a method whose value is between others. DFT's are from central differences of 0.03 Å, which soften the turning of an X–H, so that a free H₂'s or HF's reads up to about 200i cm⁻¹. "}, "known_errors": ["This sort of step missed our check against measurements. Against 4 measured apparent activation energies, of silanes with silica's OH and of water with Al–CH₃, with zero-point terms added, r²SCAN+rVV10 was off by 0.27 eV on average (31% of their mean size), and too low in 2. On the same structures the error was 0.26 eV (30%) in HSE06-D3(BJ), 0.28 eV (33%) in rev-vdW-DF2, 0.48 eV (56%) in RPBE. Of 5 differences over 0.3 eV between those cases, r²SCAN+rVV10 had the right sign in 3, and was off by 0.45 eV (55%) on average. One reference was measured in supercritical CO₂, and one is our slope through two measured rates. No barrier of a metal precursor, or on a nitride, was checked. As a rough test of energies, one molecule's ligand exchanges in r²SCAN+rVV10 released this share of a whole cycle's measured heat, which includes the film's condensation: 72% for Al₂O₃. These checks, and any counts of repeated searches, are from calculations in our DFT code, another code. On our DFT code's structures for 81 cases, VASP's barriers and energies differed from that code's by a mean 0.016 eV in r²SCAN+rVV10 (1.4% of their mean size), by 0.009 eV or less in HSE06-D3(BJ) and RPBE (under 1%), and by 0.031 eV in rev-vdW-DF2 (3%). In the 38 quickest of 64 cases that were repeated whole, r²SCAN+rVV10's values differed by a median 0.013 eV (1%). But three of those searches ended with another path or site, and had values up to fourfold, or 1.5 eV, apart.", "In 97 random steps of this kind, searched with one potential, a second search with twice the tries found a path more than 0.1 eV lower, or one with no barrier, in 16, where barriers averaged 0.9 eV. Three slower ones hadn't ended, and neither search can find a mechanism that wasn't among its routes.", "In our DFT code, a finer k-mesh moved barriers and reaction energies by under 0.01 eV on average (under 1%), and by 0.17 eV at most.", "Energies are electronic ones, extrapolated to no smearing, with no zero-point, thermal or entropy terms and no spin–orbit coupling. They hold for this slab and coverage, and the slab's size wasn't varied for this case."], "doubts": ["Some of these results are doubtful; see the notes after them."], "reacting_bonds": {"site_and_mechanism": "at an NH₂ bonded to one Si, whose proton is passed on by an NH bonded to two Si", "bonds_to_form": ["H128–H161", "Si160–N134", "H140–N104"], "bonds_to_break": ["N104–H128", "Si160–H161", "N134–H140"]}, "outcome": "Two saddles were found on the path.", "values": [{"quantity": "barrier", "definition": "The energy of saddle 2 less that of the path's start. It's the path's largest rise from a minimum to a later saddle.", "eV": {"r²SCAN+rVV10": 1.17, "CCSD(T) on a cluster": 1.41, "HSE06-D3(BJ)": 1.18, "rev-vdW-DF2": 1.15, "RPBE": 1.21, "ωB97M-V on a cluster": 1.41}, "agreement": "The slab's 3 methods with dispersion span 0.03 eV, or 3% of r²SCAN+rVV10's value.", "zero_point_term_to_add_eV": {"r²SCAN+rVV10": -0.1}}, {"quantity": "saddle's energy from the gas", "definition": "The energy of saddle 2 less that of the reactants apart. It's negative where the saddle lies below the gas's level.", "eV": {"r²SCAN+rVV10": 0.59, "CCSD(T) on a cluster": 0.79, "HSE06-D3(BJ)": 0.52, "rev-vdW-DF2": 0.65, "RPBE": 1.59, "ωB97M-V on a cluster": 0.76}, "agreement": "The slab's 3 methods with dispersion agree on the sign, and span 0.13 eV, or 22% of r²SCAN+rVV10's value. RPBE, without dispersion, has the same sign as r²SCAN+rVV10.", "zero_point_term_to_add_eV": {"r²SCAN+rVV10": -0.07}}, {"quantity": "reverse barrier", "definition": "The energy of saddle 2 less that of the path's end. It's the largest such rise on the way back from the path's end.", "eV": {"r²SCAN+rVV10": 1.69, "CCSD(T) on a cluster": 1.97, "HSE06-D3(BJ)": 1.69, "rev-vdW-DF2": 1.72, "RPBE": 1.92, "ωB97M-V on a cluster": 1.9}, "agreement": "The slab's 3 methods with dispersion span 0.03 eV, or 2% of r²SCAN+rVV10's value.", "zero_point_term_to_add_eV": {"r²SCAN+rVV10": 0.09}}, {"quantity": "largest rise", "definition": "Each method's own largest rise from one state to a later one, between the reactants and the products, among the states that it calculated. In r²SCAN+rVV10 it's from the path's start to saddle 2.", "eV": {"r²SCAN+rVV10": 1.17, "CCSD(T) on a cluster": 1.41, "HSE06-D3(BJ)": 1.18, "rev-vdW-DF2": 1.15, "RPBE": 1.59, "ωB97M-V on a cluster": 1.41}, "agreement": "The slab's 3 methods with dispersion span 0.03 eV, or 3% of r²SCAN+rVV10's value.", "zero_point_term_to_add_eV": {"r²SCAN+rVV10": -0.1}}, {"quantity": "adsorption energy", "definition": "The energy of the path's start less that of the reactants apart. It's negative where the gas binds, before it reacts. Only places near the reacting sites were searched.", "eV": {"r²SCAN+rVV10": -0.58, "CCSD(T) on a cluster": -0.62, "HSE06-D3(BJ)": -0.66, "rev-vdW-DF2": -0.5, "RPBE": 0.38, "ωB97M-V on a cluster": -0.64}, "agreement": "The slab's 3 methods with dispersion agree on the sign, and span 0.16 eV, or 28% of r²SCAN+rVV10's value. RPBE, without dispersion, has the opposite sign to r²SCAN+rVV10.", "zero_point_term_to_add_eV": {"r²SCAN+rVV10": 0.03}}, {"quantity": "reaction energy", "definition": "The energy of the products apart less that of the reactants apart. It's negative where the step releases energy. The surface after was relaxed from this path's end, and may not be in its lowest form.", "eV": {"r²SCAN+rVV10": -1.04, "CCSD(T) on a cluster": -1.1, "HSE06-D3(BJ)": -1.09, "rev-vdW-DF2": -1.0, "RPBE": -0.35, "ωB97M-V on a cluster": -1.07}, "agreement": "The slab's 3 methods with dispersion agree on the sign, and span 0.09 eV, or 9% of r²SCAN+rVV10's value. RPBE, without dispersion, has the same sign as r²SCAN+rVV10.", "zero_point_term_to_add_eV": {"r²SCAN+rVV10": -0.2}}, {"quantity": "reaction energy before anything leaves", "definition": "The energy of the path's end less that of the reactants apart.", "eV": {"r²SCAN+rVV10": -1.1, "CCSD(T) on a cluster": -1.18, "HSE06-D3(BJ)": -1.17, "rev-vdW-DF2": -1.07, "RPBE": -0.33, "ωB97M-V on a cluster": -1.14}, "agreement": "The slab's 3 methods with dispersion agree on the sign, and span 0.10 eV, or 9% of r²SCAN+rVV10's value. RPBE, without dispersion, has the same sign as r²SCAN+rVV10.", "zero_point_term_to_add_eV": {"r²SCAN+rVV10": -0.16}}, {"quantity": "desorption energy of what leaves", "definition": "The energy of the products apart less that of the path's end. It includes the surface's relaxation afterwards, and no barrier to it was searched for.", "eV": {"r²SCAN+rVV10": 0.06, "CCSD(T) on a cluster": 0.07, "HSE06-D3(BJ)": 0.08, "rev-vdW-DF2": 0.07, "RPBE": -0.02, "ωB97M-V on a cluster": 0.07}, "agreement": "The slab's 3 methods with dispersion agree on the sign, and span 0.02 eV.", "zero_point_term_to_add_eV": {"r²SCAN+rVV10": -0.04}}], "rate_constants": {"about": "log₁₀ of rates in s⁻¹ over one saddle at one site, by harmonic transition-state theory. Each takes its method's energies, and r²SCAN+rVV10's quantum vibrations of the atoms that the zero-point terms cover, with those under 50 cm⁻¹ raised to that. The spread is that of the methods with dispersion. It isn't the whole error, since tunnelling, other paths, anharmonic motion and the other atoms' entropy are left out. None is given where a barrier is too low for the theory, or from a molecule that the method binds by under 3kT. They haven't been checked against measurements, and aren't rates of growth or etching.", "tables": [{"of": "From the gas over saddle 2. It's for a free site and an ideal gas at 1 Torr, and holds while adsorbed molecules mostly desorb again. None is given where they would mostly fill the site.", "rates": [{"celsius": 100, "log10_per_second": {"r²SCAN+rVV10": -7.0, "CCSD(T) on a cluster": -9.8, "HSE06-D3(BJ)": -6.1, "rev-vdW-DF2": -7.8, "RPBE": -20.5, "ωB97M-V on a cluster": -9.4}, "spread_in_decades": 3.7}, {"celsius": 200, "log10_per_second": {"r²SCAN+rVV10": -5.5, "CCSD(T) on a cluster": -7.7, "HSE06-D3(BJ)": -4.7, "rev-vdW-DF2": -6.1, "RPBE": -16.1, "ωB97M-V on a cluster": -7.3}, "spread_in_decades": 3.0}, {"celsius": 300, "log10_per_second": {"r²SCAN+rVV10": -4.5, "CCSD(T) on a cluster": -6.2, "HSE06-D3(BJ)": -3.8, "rev-vdW-DF2": -5.0, "RPBE": -13.2, "ωB97M-V on a cluster": -6.0}, "spread_in_decades": 2.4}, {"celsius": 400, "log10_per_second": {"r²SCAN+rVV10": -3.7, "CCSD(T) on a cluster": -5.2, "HSE06-D3(BJ)": -3.2, "rev-vdW-DF2": -4.1, "RPBE": -11.2, "ωB97M-V on a cluster": -5.0}, "spread_in_decades": 2.0}]}, {"of": "From the path's start over saddle 2. The molecule can desorb instead, so this doesn't rank gases by how readily they react.", "rates": [{"celsius": 100, "log10_per_second": {"r²SCAN+rVV10": -2.4, "CCSD(T) on a cluster": -5.6, "HSE06-D3(BJ)": -2.6, "rev-vdW-DF2": -2.1, "RPBE": null, "ωB97M-V on a cluster": -5.6}, "spread_in_decades": 3.5}, {"celsius": 200, "log10_per_second": {"r²SCAN+rVV10": 0.6, "CCSD(T) on a cluster": -2.0, "HSE06-D3(BJ)": 0.5, "rev-vdW-DF2": 0.8, "RPBE": null, "ωB97M-V on a cluster": -1.9}, "spread_in_decades": 2.8}, {"celsius": 300, "log10_per_second": {"r²SCAN+rVV10": 2.5, "CCSD(T) on a cluster": 0.4, "HSE06-D3(BJ)": 2.4, "rev-vdW-DF2": 2.7, "RPBE": null, "ωB97M-V on a cluster": 0.5}, "spread_in_decades": 2.3}, {"celsius": 400, "log10_per_second": {"r²SCAN+rVV10": 3.9, "CCSD(T) on a cluster": 2.1, "HSE06-D3(BJ)": 3.8, "rev-vdW-DF2": 4.1, "RPBE": null, "ωB97M-V on a cluster": 2.1}, "spread_in_decades": 2.0}]}]}, "notes": ["Where two minima follow each other on the path, the saddle between them wasn't located. They can differ in conformation or in bonding.", "A separate search over sites and conformers found no product of this equation alone that lies more than 0.05 eV below this path's.", "HSE06-D3(BJ)'s exact exchange is on VASP's coarser grid (PRECFOCK = Fast). "], "states": {"about": "All of these are r²SCAN+rVV10's, unless a key names another method. An atom's number is its place in the cell, and a bonded neighbour is any atom within about 1.3 times the sum of the covalent radii, which at a saddle can be a mere contact. Energies count from the surface before the step, with any arriving gas far away. An imaginary wavenumber is from DFT's curvature along a direction that the optimiser's model gave, so its size is roughly a lower limit. Stiff vibrations are the harmonic ones above 1300 cm⁻¹, of the atoms around the reacting bonds alone. A slab's gap and edges are those of the whole thin slab at its k-points, surface states and underside included, so they aren't the material's own. Where a molecule has no bound empty level, its LUMO is a state of its box. The dipole is the whole cell's, and is positive where its positive end is on top. Bader's charges are from VASP's smooth valence density, in basins that critic2 found, and in tests lay up to 0.23 e from those of our DFT code (about 6% of Si's, and 10% of H's). ", "in_order": [{"state": "the surface before the step", "is": "a minimum", "lengths_Å": {"H140–N104": 2.24, "N104–H128": 1.02, "N134–H140": 1.01}, "stiff_vibrations_per_cm": [1527, 3393, 3502, 3602], "bonded_neighbours_Å": {"N104": "H128 1.02, Si68 1.71, Si91 1.71", "H128": "N104 1.02", "N134": "H140 1.01, H137 1.01, Si86 1.73", "H140": "N134 1.01"}, "bader_charges_e": {"N104": -2.02, "H128": 0.47, "N134": -1.65, "H140": 0.47}, "gap_eV": {"r²SCAN+rVV10": 3.7, "HSE06-D3(BJ)": 4.14}, "band_edges_from_the_vacuum_eV": {"r²SCAN+rVV10": {"highest_filled": -4.24, "lowest_empty": -0.54}, "HSE06-D3(BJ)": {"highest_filled": -4.87, "lowest_empty": -0.73}}, "dipole_e_Å": 0.75}, {"state": "the arriving gas", "is": "a molecule of SiH₂Cl₂", "lengths_Å": {"Si160–H161": 1.47}, "stiff_vibrations_per_cm": [2263, 2276], "bonded_neighbours_Å": {"Si160": "H161 1.47, H162 1.47, Cl163 2.04, Cl164 2.04", "H161": "Si160 1.47"}, "bader_charges_e": {"Si160": 2.75, "H161": -0.62}, "homo_lumo_gap_eV": {"r²SCAN+rVV10": 7.39, "HSE06-D3(BJ)": 8.03}}, {"state": "the path's start", "is": "a minimum", "energy_eV": -0.58, "lengths_Å": {"H128–H161": 2.19, "Si160–N134": 3.07, "H140–N104": 2.26, "N104–H128": 1.02, "Si160–H161": 1.45, "N134–H140": 1.01}, "stiff_vibrations_per_cm": [1526, 2261, 2384, 3438, 3466, 3566], "bonded_neighbours_Å": {"N104": "H128 1.02, Si68 1.71, Si91 1.71", "H128": "N104 1.02", "N134": "H137 1.01, H140 1.01, Si86 1.74", "H140": "N134 1.01", "Si160": "H161 1.45, H162 1.47, Cl163 2.07, Cl164 2.07", "H161": "Si160 1.45"}, "bader_charges_e": {"N104": -2.0, "H128": 0.45, "N134": -1.65, "H140": 0.46, "Si160": 2.73, "H161": -0.62, "sum over the atoms from the gas": -0.05}, "gap_eV": {"r²SCAN+rVV10": 3.93, "HSE06-D3(BJ)": 4.41}, "dipole_e_Å": 0.36}, {"state": "intermediate 1", "is": "a minimum", "energy_eV": -0.5, "lengths_Å": {"H128–H161": 2.13, "Si160–N134": 2.19, "H140–N104": 2.09, "N104–H128": 1.02, "Si160–H161": 1.46, "N134–H140": 1.03}}, {"state": "saddle 1", "is": "a saddle", "energy_eV": -0.09, "lengths_Å": {"H128–H161": 2.23, "Si160–N134": 1.9, "H140–N104": 1.2, "N104–H128": 1.04, "Si160–H161": 1.47, "N134–H140": 1.43}, "angles_deg": {"N104–H128–H161": 114, "Si160–H161–H128": 98, "H161–Si160–N134": 90, "H140–N134–Si160": 95, "H128–N104–H140": 99, "N134–H140–N104": 162}, "imaginary_wavenumber_per_cm": 549, "stiff_vibrations_per_cm": [1543, 1643, 2185, 2247, 3060, 3453], "bonded_neighbours_Å": {"N104": "H128 1.04, H140 1.20, Si68 1.78, Si91 1.79", "H128": "N104 1.04", "N134": "H137 1.02, Si86 1.76, Si160 1.90", "H140": "N104 1.20", "Si160": "H161 1.47, H162 1.48, N134 1.90, Cl163 2.09, Cl164 2.32", "H161": "Si160 1.47"}, "bader_charges_e": {"N104": -1.92, "H128": 0.49, "N134": -1.83, "H140": 0.5, "Si160": 2.77, "H161": -0.64}, "gap_eV": {"r²SCAN+rVV10": 4.49, "HSE06-D3(BJ)": 5.0}, "dipole_e_Å": -0.5}, {"state": "intermediate 2", "is": "a minimum", "energy_eV": -0.37, "lengths_Å": {"H128–H161": 2.36, "Si160–N134": 1.73, "H140–N104": 1.05, "N104–H128": 1.05, "Si160–H161": 1.46, "N134–H140": 1.84}, "other_bonds_since_the_reactants": "Si160–Cl164 parted"}, {"state": "intermediate 3", "is": "a minimum", "energy_eV": -0.09, "lengths_Å": {"H128–H161": 2.4, "Si160–N134": 1.77, "H140–N104": 1.08, "N104–H128": 1.05, "Si160–H161": 1.53, "N134–H140": 1.69}}, {"state": "saddle 2", "is": "a saddle", "energy_eV": 0.59, "lengths_Å": {"H128–H161": 0.97, "Si160–N134": 1.72, "H140–N104": 1.03, "N104–H128": 1.37, "Si160–H161": 1.76, "N134–H140": 2.02}, "angles_deg": {"N104–H128–H161": 165, "Si160–H161–H128": 107, "H161–Si160–N134": 87, "H140–N134–Si160": 95, "H128–N104–H140": 89, "N134–H140–N104": 134}, "imaginary_wavenumber_per_cm": 795, "stiff_vibrations_per_cm": [1389, 1545, 1823, 2183, 3220, 3445], "bonded_neighbours_Å": {"N104": "H140 1.03, Si68 1.77, Si91 1.78", "H128": "H161 0.97", "N134": "H137 1.02, Si160 1.72, Si86 1.75", "H140": "N104 1.03", "Si160": "H162 1.48, H161 1.76, N134 1.72, Cl164 2.09, Cl163 2.17", "H161": "H128 0.97, Si160 1.76"}, "bader_charges_e": {"N104": -1.89, "H128": 0.35, "N134": -1.97, "H140": 0.47, "Si160": 2.84, "H161": -0.49}, "gap_eV": {"r²SCAN+rVV10": 4.4, "HSE06-D3(BJ)": 4.96}, "dipole_e_Å": -0.33}, {"state": "the path's end", "is": "a minimum", "energy_eV": -1.1, "lengths_Å": {"H128–H161": 0.75, "Si160–N134": 1.67, "H140–N104": 1.03, "N104–H128": 4.92, "Si160–H161": 4.66, "N134–H140": 2.83}, "stiff_vibrations_per_cm": [2264, 3036, 3297, 4322], "bonded_neighbours_Å": {"N104": "H140 1.03, Si68 1.72, Si91 1.72", "H128": "H161 0.75", "N134": "H137 1.04, Si160 1.67, Si86 1.74", "H140": "N104 1.03", "Si160": "H162 1.47, N134 1.67, Cl163 2.06, Cl164 2.07", "H161": "H128 0.75"}, "bader_charges_e": {"N104": -2.0, "H128": 0.01, "N134": -2.07, "H140": 0.46, "Si160": 2.88, "H161": -0.01}, "gap_eV": {"r²SCAN+rVV10": 4.11, "HSE06-D3(BJ)": 4.58}, "dipole_e_Å": 0.3}, {"state": "the surface after the step", "is": "a minimum", "lengths_Å": {"Si160–N134": 1.67, "H140–N104": 1.03, "N134–H140": 2.83}, "stiff_vibrations_per_cm": [2265, 3046, 3301], "bonded_neighbours_Å": {"N104": "H140 1.03, Si68 1.72, Si91 1.72", "N134": "H137 1.04, Si160 1.67, Si86 1.74", "H140": "N104 1.03", "Si160": "H162 1.47, N134 1.67, Cl163 2.06, Cl164 2.07"}, "bader_charges_e": {"N104": -2.0, "N134": -2.07, "H140": 0.46, "Si160": 2.88}, "gap_eV": {"r²SCAN+rVV10": 4.03, "HSE06-D3(BJ)": 4.5}, "band_edges_from_the_vacuum_eV": {"r²SCAN+rVV10": {"highest_filled": -4.79, "lowest_empty": -0.76}, "HSE06-D3(BJ)": {"highest_filled": -5.41, "lowest_empty": -0.91}}, "dipole_e_Å": 0.3}, {"state": "the leaving gas", "is": "a molecule of H₂", "lengths_Å": {"H128–H161": 0.74}, "stiff_vibrations_per_cm": [4375], "bonded_neighbours_Å": {"H128": "H161 0.74", "H161": "H128 0.74"}, "bader_charges_e": {"H128": -0.03, "H161": 0.03}, "homo_lumo_gap_eV": {"r²SCAN+rVV10": 10.86, "HSE06-D3(BJ)": 11.46}}]}, "structures": {"about": "Positions in Å of the reacting groups and the atoms that hold them, with the vacuum along +z. The slab is periodic in its plane, so two bonded atoms may be printed a cell apart. The minima and saddles are r²SCAN+rVV10's.", "the path's start": "Si68 2.67 7.40 11.56; Si86 1.53 9.81 13.01; Si91 1.14 5.16 13.02; N104 2.17 6.52 12.93; H128 2.92 6.48 13.63; N134 2.01 8.94 14.44; H137 1.84 9.48 15.28; H140 1.58 8.02 14.52; Si160 4.23 7.56 16.04; H161 4.49 7.65 14.61; H162 2.97 6.92 16.44; Cl163 4.28 9.44 16.89; Cl164 5.76 6.52 16.95", "saddle 1": "Si68 2.70 7.42 11.51; Si86 1.53 9.79 13.04; Si91 1.11 5.13 13.02; N104 2.19 6.56 12.98; H128 3.04 6.29 13.51; N134 1.80 8.70 14.39; H137 0.93 8.71 14.93; H140 1.83 7.47 13.66; Si160 3.18 8.21 15.61; H161 4.10 7.99 14.47; H162 2.30 7.19 16.22; Cl163 3.26 10.04 16.61; Cl164 4.92 7.32 16.86", "saddle 2": "Si68 2.68 7.41 11.52; Si86 1.51 9.83 13.03; Si91 1.14 5.12 13.02; N104 2.11 6.61 12.99; H128 3.06 7.04 13.88; N134 1.63 8.94 14.53; H137 0.80 9.28 15.02; H140 1.44 7.28 13.39; Si160 2.54 8.16 15.76; H161 3.60 7.57 14.48; H162 2.43 6.72 16.07; Cl163 1.19 8.73 17.37; Cl164 4.24 9.12 16.51", "the path's end": "Si68 2.68 7.40 11.55; Si86 1.52 9.82 13.01; Si91 1.14 5.15 13.02; N104 2.21 6.51 12.94; H128 5.73 6.93 16.35; N134 1.97 8.85 14.38; H137 1.88 7.85 14.08; H140 3.02 6.36 13.55; Si160 2.06 9.01 16.04; H161 5.87 6.48 16.94; H162 2.02 7.69 16.69; Cl163 0.54 10.15 16.84; Cl164 3.80 9.91 16.68"}, "notes_on_the_results": {"doubts": ["By intermediate 2, Si160–Cl164 parted too. The equation doesn't show that, and the energies include it."]}, "run_times": ["search for the step's paths with the learned potential PET-MAD and D3(BJ) (164 atoms): 11,508 s on 16 vCPUs (AMD EPYC).", "first guesses at the step's saddles with the learned potential PET-MAD and D3(BJ) (164 atoms): 477 s on 16 vCPUs (AMD EPYC).", "searches for saddles and their ends with a learned potential, and not DFT, 3 runs (164 atoms): 18 to 324 s each on one shared H100.", "relaxations with a learned potential, and not DFT, 2 runs (162 to 164 atoms): 29 to 49 s each on one shared H100.", "checks of the proposed structures with the learned potential PET-MAD and D3(BJ), 2 runs (164 atoms): 50 to 861 s each on 8 vCPUs (AMD EPYC, Intel Xeon).", "search for the lowest product with the learned potential PET-MAD and D3(BJ) (164 atoms): 635 s on 16 vCPUs (AMD EPYC).", "single points of a molecule or a capped cluster in HSE06-D3(BJ), ωB97M-V, r²SCAN+rVV10, in a triple-zeta basis, in PySCF, 8 runs (2 to 22 atoms): 6 to 263 s each on 8 vCPUs (AMD EPYC, Intel Xeon).", "CCSD(T) of a molecule or a capped cluster in a triple-zeta basis, with MP2 in a quadruple-zeta one, in PySCF, 3 runs (2 to 17 atoms): 6 to 192 s each on 8 vCPUs (AMD EPYC, Intel Xeon).", "CCSD(T) of a molecule or a capped cluster in a triple-zeta basis, with MP2 in a quadruple-zeta one, in PySCF, 5 runs (20 to 22 atoms): 681 to 1,495 s each on 16 vCPUs (AMD EPYC)."]}